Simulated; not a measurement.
{"formula": "KBaGaTe3", "space_group": "Cmcm", "property": "orbital make-up of the electronic states", "method": {"name": "r²SCAN+rVV10, with Löwdin's projections of the states", "program": "our DFT code", "known_error": "In our tests on 61 crystals, our DFT code and VASP agreed within 0.05 eV on a centre and 1 point on a share nine times in ten, but another choice of orbitals often changes a share by 10 to 60% of itself, and typically moves a centre by 0.1 eV, or by 0.3 for an early metal's d and 0.7 for a metal's p."}, "notes": ["Our DFT code projects the states on free atoms' orbitals, made orthogonal by Löwdin's method, and our own script averages over energy, so counts and shares are approximate.", "A shell's centre is the mean energy of the middle 80% of its filled states, over all its element's atoms, and its marks are the means around their 10% and 90% points. Its count includes its share of the bonds, so a formally empty shell has one too.", "Energies are from the valence-band top, and states are counted down to −17 eV. A shell may have gaps between its marks, so its centre is a mean and needn't be a level. Weight in a distant band can pull a mark far out, and the centre too.", "The shares of the highest filled and the lowest empty state are means over any states that are degenerate with them. Those within 0.3 eV can differ, since a flatter band nearby can outweigh that state.", "The rest of the states lies in shells that aren't named, such as most elements' outer s, or in no orbital, as between the atoms. Most metals' empty p shells aren't projected on, so their neighbours' counts and shares take in part of that weight.", "The empty d shell of Ba is projected on for the shares, and not for the counts.", "The d shell of Ba is wide enough to take in part of the neighbours' states, so its weight in the filled states can be too high.", "These states are calculated without spin–orbit coupling, which would split Ba 5p and Te 5p.", "The remaining notes are on the crystal's structure and ground state.", "Without spin–orbit coupling, a narrow gap in r²SCAN+rVV10 of a compound of Sb, Te, Hg or Tl can be too wide as well as too narrow."], "structure": {"cell": {"a": 4.573, "b": 14.918, "c": 13.42}, "sites": [["K", "4c", 0, 0.2626, 0.25], ["Ba", "4a", 0, 0, 0], ["Ga", "4c", 0, 0.5594, 0.25], ["Te", "4c", 0, 0.9467, 0.25], ["Te", "8f", 0, 0.3458, 0.5888]], "relaxed_in": "r²SCAN+rVV10", "starting_structure": "a calculated one from the Open Quantum Materials Database"}, "values": {"filled_shells": {"K 3p": {"electrons_per_atom": 6.0, "centre_eV": -13.84, "lower_mark_eV": -13.9, "upper_mark_eV": -13.8}, "Ba 5p": {"electrons_per_atom": 6.0, "centre_eV": -13.01, "lower_mark_eV": -13.2, "upper_mark_eV": -12.2}, "Ga 4s": {"electrons_per_atom": 1.2, "centre_eV": -6.58, "lower_mark_eV": -10.9, "upper_mark_eV": -5.1}, "Ga 4p": {"electrons_per_atom": 2.0, "centre_eV": null, "lower_mark_eV": null, "upper_mark_eV": -1.8}, "Te 5s": {"electrons_per_atom": 1.8, "centre_eV": -10.26, "lower_mark_eV": -11.3, "upper_mark_eV": -7.6}, "Te 5p": {"electrons_per_atom": 4.8, "centre_eV": -1.59, "lower_mark_eV": -3.6, "upper_mark_eV": -0.6}}, "shares_within_0.3_eV_of_the_valence_band_top_percent": {"Te 5p": 94, "Ba 5d": 2, "Ga 4p": 1, "the rest": 2}, "shares_within_0.3_eV_of_the_conduction_band_bottom_percent": {"Te 5p": 31, "Ga 4s": 28, "Ga 4p": 17, "Ba 5d": 9, "Te 5s": 7, "the rest": 8}, "shares_of_the_highest_filled_state_percent": {"Te 5p": 97, "the rest": 3}, "shares_of_the_lowest_empty_state_percent": {"Ga 4s": 29, "Te 5p": 25, "Ga 4p": 16, "Ba 5d": 11, "Te 5s": 9, "the rest": 10}}, "ground_state": {"method": "r²SCAN+rVV10", "program": "our DFT code", "energy_above_hull_meV_per_atom": 75, "magnetic_order": "none"}, "notes_on_the_results": {"notes": ["Part of Ga 4p lies far down, among the s bands, which pull its lower mark down to −10.6 eV, and can pull its centre too, which comes out at −4.29 eV, so neither is given as a value.", "The highest energy at which K 3p holds most of the states is −13.79 eV, and the next band begins 0.55 eV above that. The highest energy at which Ba 5p holds most of the states is −12.79 eV, and the next band begins 1.40 eV above that."]}, "run_times": {"this_property": ["Our DFT code, r²SCAN+rVV10 single point with density of states, 2 runs (12 atoms, 147 k-points, 845-point k-mesh for the density of states): 63 to 92 s each on 16 vCPUs (Intel Xeon).", "Of these, the runs added for the analysis of the shells (methods run: r²SCAN+rVV10) used 17 vCPU-minutes.", "Of these, the runs added for the analysis of the band edges (methods run: r²SCAN+rVV10) used 25 vCPU-minutes.", "A calculation may also rest on runs that weren't added for it."]}}